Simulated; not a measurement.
{"formula": "TaVO4", "space_group": "P2_1/c", "property": "band gap", "method": {"name": "HSE06, without phonons or spin–orbit coupling, but for the values that name the coupling", "program": "dft", "known_error": "In our tests on seven magnetic oxides of Ti or V, HSE06's gap was 0.9 to 2.2 eV wider than the measured one."}, "notes": ["Whether the gap is direct is judged in the zone of the magnetic cell, which is twice as large as the crystal's primitive cell and folds its bands.", "Excitations within a partly filled d shell can absorb light far below this gap.", "That is with the moments along c, and is only an estimate, since a magnet's band edges may be other states in the two methods.", "The remaining notes are on the crystal's structure and ground state.", "r²SCAN+U can choose the wrong magnetic order, or give one to a crystal that really has none."], "caution": "The crystal's structure or ground state is in some doubt; see the notes after the results.", "structure": {"cell": {"a": 5.603, "b": 4.686, "c": 5.577, "beta": 114.13}, "sites": [["Ta", "2a", 0, 0, 0], ["V", "2d", 0.5, 0, 0.5], ["O", "4e", 0.144, 0.204, 0.3399], ["O", "4e", 0.3417, 0.6963, 0.6444]], "relaxed_in": "r²SCAN+U (U = 1 eV on V)", "starting_structure": "a calculated one from the Alexandria database"}, "values": {"band_gap_eV": 2.55, "gap_type": "indirect", "least_direct_gap_eV": 2.69, "band_gap_with_spin_orbit_eV": 2.55, "sizes_of_the_largest_moments_within_atomic_spheres_μB": {"V": 1.56}}, "ground_state": {"method": "r²SCAN+U", "program": "dft", "energy_above_hull_meV_per_atom": 8, "band_gap_eV": 1.1, "band_gap_with_spin_orbit_eV": 1.1, "magnetic_order": "antiferromagnetic"}, "notes_on_the_results": {"notes": ["Spin–orbit coupling doesn't change the gap in r²SCAN+U on this structure, and so is taken not to change HSE06's.", "The remaining notes are on the crystal's structure and ground state.", "The crystal lies 8 meV per atom above another structure of this formula, one from the Materials Project in space group I4_1md."]}, "run_times": {"this_property": ["HSE06 single point with band energies (24 atoms, 24 k-points, bands at 6 k-points, spin-polarised): 1.7 min on 16 vCPUs (AMD EPYC)."]}}